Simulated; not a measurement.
{"formula": "AgBi(SO4)2", "space_group": "R-3", "property": "large polarons", "method": {"name": "r²SCAN, by Fröhlich's model and Feynman's solution of it, from the band masses, the Born charges and the vibrations at Γ", "program": "dft", "known_error": "In our tests on six simple semiconductors and halides, the electrons' coupling lay within 20% of the value that follows from measurements in five (listed by Devreese, arXiv:cond-mat/0004497) and was half of it in CuCl (whose measured phonon we took from memory), and holes, edges of d or f bands and compounds of Pb, Bi or Po weren't tested."}, "notes": ["Spin–orbit coupling is left out. Where an edge is made of the levels of Bi, other than s levels, it can change that carrier's mass severalfold, and the other values change with the mass.", "Masses are in electron masses, at the polar phonons' energy from each band edge, and α is the Fröhlich coupling. The model leaves out short-range forces, which can trap a carrier whatever its α.", "Here k is in the reciprocal vectors of the cell that is given.", "The remaining notes are on the crystal's structure and ground state.", "r²SCAN puts Cu's and Ag's filled d levels too high, so such a compound's gap is typically 0.8 to 1.5 eV too narrow, and can close.", "With spin–orbit coupling a gap in r²SCAN is usually too narrow, so it needn't be nearer the real one than the gap without."], "caution": "Some of these results are doubtful; see the notes after them.", "structure": {"cell": {"a": 5.037, "c": 21.271}, "sites": [["Ag", "3a", 0, 0, 0], ["Bi", "3b", 0, 0, 0.5], ["S", "6c", 0, 0, 0.2568], ["O", "6c", 0, 0, 0.3247], ["O", "18f", 0.0277, 0.2907, 0.7684]], "relaxed_in": "r²SCAN", "starting_structure": "a calculated one from the Alexandria database"}, "values": {"electron_frohlich_coupling": null, "electron_polaron_binding_meV": null, "electron_polaron_mass_m_e": null, "hole_frohlich_coupling": null, "hole_polaron_binding_meV": null, "hole_polaron_mass_m_e": null, "mean_longitudinal_polar_phonon_meV": null}, "ground_state": {"method": "r²SCAN", "program": "dft", "energy_above_hull_meV_per_atom": 32, "magnetic_order": "none"}, "notes_on_the_results": {"notes": ["A vibration at Γ is imaginary, at 57i cm⁻¹, so the crystal would distort. That vibration's kinetic energy is 90% O.", "ε∞ is 3.47. What follows is for the undistorted crystal, and leaves out any vibration that stays imaginary with the long wave's own field. By the others, 1/ε∞ − 1/ε₀, as a mean over directions, is 0.233. The longitudinal polar modes that screen most lie between 19 and 136 meV. One mean stands for them only roughly. Of all this, only ε∞ counts as a value.", "Electrons, at the zone-boundary point k = (0, 0, 1.5): the conductivity mass is 0.66, and α uses ⟨√m⟩² = 0.66. Summed over the polar modes, α is 3.77, and with a mean phonon of 41 meV the length √(ħ/2mω) is 11.8 Å. The polaron is bound by 163 meV, and its mass is 1.6. None of these numbers for the electrons counts as a value, since the crystal would distort.", "Holes, at the zone-boundary point k = (0, 0.5, 1): the conductivity mass is 2.7, and α uses ⟨√m⟩² = 2.9. Summed over the polar modes, α is 7.88, and with a mean phonon of 41 meV the length √(ħ/2mω) is 5.6 Å. The polaron is bound by 393 meV, and its mass is 150. With the band's anisotropy, the coupling is taken to add to the polaron's mass as α = 8.82 would in a round band. By direction and band, the masses run from about 1.7 to 7.1 or more, so one mass stands for them only roughly. The polaron's binding and mass are unsure, since so strongly coupled a carrier may well trap itself and hop, which a large polaron's model doesn't describe. None of these numbers for the holes counts as a value, since the crystal would distort."]}, "run_times": {"this_property": ["r²SCAN DFPT Γ-point phonons, permittivity and Born charges with their ground state (12 atoms, 81 k-points, further k-points of its own for the field's response): 19 s on 16 vCPUs (AMD EPYC).", "r²SCAN single point with band energies (12 atoms, 81 k-points, bands at 77 k-points): 14 s on 4 vCPUs (Intel Xeon).", "r²SCAN single point with band energies (12 atoms, 81 k-points, bands at 189 k-points): 9 s on 16 vCPUs (AMD EPYC).", "Together these used 8.4 vCPU-minutes."]}}